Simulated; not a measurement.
{"formula": "La3IrIn", "space_group": "Cmmm", "property": "optical response and colour of a metal", "method": {"name": "r²SCAN", "program": "dft", "known_error": "In our tests on 21 metals, its reflectance near 633 nm missed the measured one by 4 percentage points in the median, but by 19 to 28 in copper, TiN and AuAl₂, and in an earlier test by 38 in VN."}, "notes": ["The spectrum is that of independent particles, without local fields or spin–orbit coupling. The free electrons' damping isn't calculated, but taken as 0.1 eV. The transitions between bands are smeared by 0.1 eV, and their lifetimes, which would smooth peaks and dips, are left out.", "A reflectance is a flat surface's at normal incidence, and the colour is that of its mirror reflection in daylight. They and ε are means over polarisations. The film is free-standing and has that mean ε, and the sunlight is AM1.5G. The sphere is far smaller than the wavelength, and a value for a range is a mean over photon energy.", "r²SCAN misplaces the f levels of La, so the transitions from or to them are unreliable.", "The lowest plasmon is taken as the first energy at which ε₁ rises through zero with an ε₂ under 2, or under 5 if that zero is sharp. The strongest peak of energy loss can lie far higher. Over 8 eV ε₁ often grazes zero, so the plasmon can be many eV wide, and another zero could have counted. Its energy hasn't been tested against measurement."], "structure": {"cell": {"a": 7.696, "b": 9.127, "c": 8.749}, "sites": [["La", "4i", 0, 0.2147, 0], ["La", "8o", 0.2654, 0, 0.3123], ["Ir", "4g", 0.3075, 0, 0], ["In", "4j", 0, 0.2391, 0.5]], "relaxed_in": "r²SCAN", "starting_structure": "a calculated one from the Open Quantum Materials Database"}, "values": {"unscreened_plasma_energy_of_free_electrons_eV": 2.55, "least_unscreened_plasma_energy_over_polarisations_eV": 1.92, "polarisation_of_plasmon_and_onset": "along b", "lowest_plasmon_eV": 10.95, "interband_onset_eV": null, "reflectance_percent": {"450 nm": 48, "550 nm": 52, "633 nm": 53, "650 nm": 53}, "permittivity_at_633_nm": {"ε1": -0.58, "ε2": 18}, "interband_ε2": {"0.5 eV": 66, "0.75 eV": 49, "1 eV": 36, "1.25 eV": 26, "1.5 eV": 24, "2 eV": 18, "3 eV": 13, "5 eV": 8.3}, "plasmonic_quality_−ε1/ε2_at_633_nm": 0.03, "colour_CIELAB": {"L*": 77, "a*": -1, "b*": 4, "C*": 4}, "sunlight_absorbed_by_an_opaque_piece_percent": 43, "daylight_through_a_10_nm_film_percent": 27, "width_of_hyperbolic_range_eV": 0.0, "absorption_of_a_small_sphere_in_water_um2_per_um3": {"400 to 700 nm": 17, "700 to 1350 nm": 5.6}, "mean_interband_ε2_from_800_to_2500_nm": 38}, "ground_state": {"method": "r²SCAN", "program": "dft", "energy_above_hull_meV_per_atom": 10, "magnetic_order": "none"}, "notes_on_the_results": {"notes": ["The free electrons' plasma energy is 2.55 eV (2.6 along a, 3.0 along b and 1.9 along c). The plasmon is given for light polarised along b, where the crystal conducts best. That polarisation's ε₁ first rises through zero at 1.68 eV, but with an ε₂ of 18 that is too damped to count as a plasmon. The lowest zero that is sharp, or has little loss, is the plasmon at 10.95 eV.", "For light polarised along b, the ε₂ of the transitions between bands is already over 1 at 0.3 eV, the lowest energy that is looked at, so no onset is given. A clear window, in which it stays under 1 just above the plasmon, is looked for only where the plasmon lies under 5 eV.", "At 633 nm, depending on the polarisation, it reflects 50% along a, 53% along b and 55% along c, a contrast of 5 points.", "The absorption of a small sphere of it in water has no strong, clear peak between 0.5 and 5 eV, but rises to 62 μm² per μm³ by 5 eV. The sphere's plasmon needs ε₁ near −3.5 and a small ε₂.", "From 1.97 eV to 3.45 eV, ε₁ is negative for one polarisation and positive for another, and that is the widest of several such stretches. But to count as hyperbolic it has to be larger in size than ε₂ in both, and no such range is 0.05 eV wide. Within that stretch it comes nearest at 2.96 eV, where ε is −4.1 + 12i along a, 0.33 + 11i along b and 4.0 + 15i along c."]}, "run_times": {"this_property": ["r²SCAN single point with independent-particle optics (10 atoms, 240 k-points, 120-point k-mesh for the optics, 230 bands, k·p interpolation between the k-points): 4.3 min on 4 vCPUs (AMD EPYC)."]}}